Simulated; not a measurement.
{"formula": "V2CoNi5", "space_group": "Pbam", "property": "magnetocrystalline anisotropy and orbital moments", "method": {"name": "r²SCAN with spin–orbit coupling, in the projected form, by second variation, summed by tetrahedra, without the spins' canting", "program": "dft", "known_error": "On 20 ferromagnetic metals in our tests, given their measured structures and orders, it had the measured easy direction for 16 and the anisotropy constant within a factor of two for 10, but another order can reverse its sign. r²SCAN has no unique form for spins that can tilt. On 60 random magnets with small cells, in the DFT code but with smearing, older PAW data and coarser k-meshes, the spin–orbit part in its multicollinear form, which we trust less, differed from the projected form's by a median of 21%, and had the other sign for 6."}, "notes": ["In the calculated order, spins are opposed in all of the Co–V pairs at 2.45 Å and in none of the V–V pairs at 3.45 Å. The real crystal's pattern can be another.", "The anisotropy is for 0 K, and includes the dipolar energy. We haven't tested the orbital moments against measurements.", "An element's sites are numbered as they come in the structure.", "The remaining notes are on the crystal's structure and ground state.", "r²SCAN puts the magnetic metals Cr, Fe and Co too low in energy beside many of their compounds, so one that has been made can seem unstable, most of all where that element is among its competing phases.", "r²SCAN can give a metal moments that are too large, or that the real one lacks, and can choose the wrong order."], "caution": "Some of these results are doubtful; see the notes after them.", "structure": {"cell": {"a": 5.005, "b": 10.012, "c": 3.497}, "sites": [["V", "4g", 0.241, 0.1229, 0], ["Co", "2b", 0, 0, 0.5], ["Ni", "2d", 0, 0.5, 0.5], ["Ni", "4g", 0.2434, 0.3741, 0], ["Ni", "4h", 0.0095, 0.7501, 0.5]], "relaxed_in": "r²SCAN", "starting_structure": "a calculated one from the Alexandria database"}, "values": {"anisotropy_constant_MJ_per_m3": 0.034, "anisotropy_energy_meV_per_magnetic_atom": 0.0062, "easy_axis": "a", "hard_axis": "c", "direction_is_clear_of_the_k_point_error": false, "spin_magnetisation_T": 0.16, "orbital_moments_μB": {"spins along a": {"V": -0.014, "Co": 0.046, "Ni1": -0.004, "Ni3": -0.003}, "spins along b": {"V": -0.013, "Co": 0.047, "Ni1": -0.007, "Ni3": -0.003}}}, "ground_state": {"method": "r²SCAN", "program": "dft", "energy_above_hull_meV_per_atom": 52, "magnetic_order": "ferrimagnetic"}, "notes_on_the_results": {"notes": ["Spin–orbit coupling is added to the collinear state by second variation. In r²SCAN the spin moments within atomic spheres are V 0.98, Co −1.27, Ni3 0.07 μB. The magnetic atoms are taken to be those of V and Co.", "The easiest direction comes out as a. Spins along b cost 0.0062 meV per magnetic atom more, and along c, the hardest, 0.0140. The barrier between the first two is K = 0.0339 MJ/m³, to within about 0.0266 from the k-points and how they are summed. K is too near its error, so which direction is easier isn't settled.", "In meV per magnetic atom, the energy along b less that along a is made of −0.0043 from spin–orbit coupling in second variation with smearing, +0.0097 from removing the smearing and +0.0008 from the dipolar fields between the atoms (without a sample's shape). Half the change in each element's spin–orbit energy is V +0.0068, Co −0.0013, Ni −0.0099. That splits what two elements cause together equally between them, and would add up to the first part if second order were exact. The shares leave out what removing the smearing adds, so they are at best a rough guide to which element causes the anisotropy.", "Orbital moments are means over a site's atoms, projected on orthogonalised (Löwdin) atomic orbitals, in second variation, and positive where parallel to the atom's spin.", "The anisotropy field 2|K|/M would be 0.52 T and the hardness 1.27, but no field, magnetic hardness or energy product is given as a value, since K's sign isn't settled.", "The dipolar part is summed over the spin density of the run without spin–orbit coupling. It leaves out each atom's field on itself, taking an atom to be all the points that lie nearest to it. With touching spheres as the atoms, it would be +0.0007 meV per magnetic atom, in place of +0.0008.", "In its projected form, r²SCAN sees the spin density only along the direction that is being tested, so a tilt of the spins away from that direction has no exchange field. Symmetry lets the spins cant when they lie along some of these directions. The projected form leaves out the energy of that canting, which can exceed the whole anisotropy, and reverse its sign.", "The finest k-mesh has 1,728 points. The directions' energies are summed on it by tetrahedra, which have no smearing but converge more slowly with the k-mesh. The density, the spin and orbital moments and the elements' shares have a Gaussian smearing of 0.1 eV. The PAW data and the cutoff, of 561 eV, are the defaults of the DFT code."]}, "run_times": {"this_property": ["r²SCAN single point (16 atoms, 216 k-points, spin-polarised): 30 s on 8 vCPUs (Intel Xeon).", "NumPy and SciPy, dipolar sum over the spin density: 4 s on 8 vCPUs (Intel Xeon).", "r²SCAN single point with force-theorem magnetic anisotropy, continued from the converged state (16 atoms, 216 k-points, 1,728-point k-mesh for the non-self-consistent bands, spin-polarised): 5.6 min on 8 vCPUs (Intel Xeon).", "Together these used 49 vCPU-minutes."]}}